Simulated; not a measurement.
{"material": "amorphous SiO₂/largely crystalline HfO₂ with an oxide layer of 75% P and 25% Dy", "family": "dipole layers between amorphous silica and largely crystalline hafnia", "design": {"dopant": "Dy", "codopant": "P", "share": 75}, "added_cations_1e14_per_cm2": {"Dy": 1.81, "P": 5.44}, "method": "Learned potentials made this structure. NEP89 quenched the two films, and PET-MAD relaxed them, and then, with every mass set to 25 u, melted the middle of the stack at 5000 K, held it at 3200 K for 4.5 ps, cooled it to 1400 K in 9 ps and then to 100 K, and relaxed it. r²SCAN in our DFT code at 500 eV (PAW, Γ point, dipole correction) then relaxed it for up to 12 steps, towards 0.12 eV/Å. Atoms tagged 0 stayed where the potentials put them, and those tagged 2 moved as one body. The undoped stacks' and crystalline oxides' values were calculated beforehand in our DFT code, with the same PAW files. A threshold shift is the vacuum step of a blank, which is the same stack with a layer of HfO₂, less this stack's. The learned potential is poor for open 4f shells, so it melted Y in place of Dy, and only the DFT relaxation tells the two apart. There Dy is trivalent, with its 4f electrons held in the core, so their levels are left out of the gap. In trials with P alone, no chain of bonds joined the silica to the hafnia in 3 of 16 cells. The shift of such a cell is that of two separate faces with the oxide between them, and not of a bonded gate stack.", "check_against_measurements": "This method missed its check: for six elements, differences between mean shifts were 0.32 V off, where 0.25 was allowed and predicting no change gives 0.44. That supports a large change's direction, and not its size. The other quantities are unchecked. Measured with Dy alone, in other stacks: about −0.25 V from a 1 nm cap, of which an unknown share reached the interface (Van Elshocht et al., Journal of Vacuum Science and Technology B 27, 209, 2009). No measured shift was compared for P.", "limits": "There is no silicon channel, gate metal or fixed charge, and the layer was put at the interface by hand. The potentials have no explicit long-range electrostatics. PET-MAD's energies favour large dipoles more than r²SCAN's do, so it probably exaggerates differences between layers. The slab's free faces can set its gap. The melt's height is fixed by an assumed volume for each oxide, which the added thickness mostly repeats.", "note": "This is one small glass. Its step scatters from glass to glass by 0.6 to 1.2 V, depending on the layer, so only the mean of many is a prediction. A state's shares are as our DFT code divides it among the atoms, and another division would give other shares.", "caution": "Some of these results are doubtful; see the notes after them.", "zero_of_the_shifts": "The blank only adds HfO₂ to HfO₂, which should shift nothing, yet its vacuum step lies 0.26 ± 0.05 V from that of the stack with no layer, for an unknown cause. So the zero of these shifts is unsure by about that much, and those from the blank were mostly more negative than the measured ones.", "threshold_shift_of_all_cells_V": {"mean": -0.463, "standard_error": 0.103, "cells": 126, "mean_from_the_stack_with_no_layer": -0.189}, "r2SCAN": {"vacuum_step_hafnia_less_silica_eV": -2.726, "slab_gap_eV": 3.088, "highest_filled_state_shares": {"O": 0.95, "Si": 0.01, "Hf": 0.0, "Dy": 0.0, "P": 0.04}, "lowest_empty_state_shares": {"O": 0.4, "Si": 0.0, "Hf": 0.6, "Dy": 0.0, "P": 0.0}, "threshold_shift_V": 1.156, "largest_force_left_eV_per_angstrom": 0.066, "dopants": {"Dy": {"effective_coordination_number": 4.5, "oxygen_bond_angstrom": 2.213, "share_of_its_oxygens_on_Si": 0.4, "share_of_its_oxygens_on_Hf": 0.2}, "P": {"effective_coordination_number": 3.83, "oxygen_bond_angstrom": 1.539, "share_of_its_oxygens_on_Si": 0.13, "share_of_its_oxygens_on_Hf": 0.57}}, "Si_O_Si_bridges": 45, "oxygens_on_one_Si": 6, "O_O_bonds": 0}, "structure_from_the_learned_potentials": {"cell_angstrom": [10.5, 10.5, 30.0], "elements": "O Si Si O O Si Si O O Si O O O O O O Si Si O O O O O Si O O O O O Si O O Si Si Si O O O O O Si O Si O O Si O Si O O O O O O Si Si Si O Si O Si O O O O O Si Si Si O O O O O O O Hf O O Hf Hf O Hf O Hf O O Hf O O O Hf O O Hf O Hf O O Hf O O O O Hf O O O Hf Hf O O O Hf O Hf O Hf O O O Hf O Hf O Hf O O O Hf O O Hf O O Hf O Hf O O O Hf O O O O O Dy O O P O Dy O P O O O P O O O O O O P O O P P", "tags": "01110110100100100000110011110000010110001101001101000110001101001101100012212112121121211212222111121122221221122221211121122112121112212211212211111111111111111111111111", "positions_angstrom": [[3.617, 1.126, 7.296], [0.298, 0.831, 11.529], [7.896, 0.696, 11.747], [7.943, 0.937, 10.128], [2.63, 7.328, 5.469], [6.714, 4.639, 10.771], [3.038, 1.438, 11.351], [6.095, 4.151, 5.706], [7.195, 7.139, 12.872], [1.507, 3.139, 6.092], [9.418, 0.23, 5.923], [2.075, 8.378, 9.907], [2.141, 4.634, 5.853], [0.182, 6.115, 5.915], [6.251, 3.207, 10.102], [10.441, 2.784, 5.76], [6.279, 2.517, 5.896], [1.749, 6.162, 6.245], [7.219, 9.412, 6.775], [8.988, 1.961, 7.846], [3.309, 10.342, 11.404], [9.394, 1.055, 12.321], [2.459, 2.173, 5.195], [8.832, 9.543, 6.876], [6.333, 4.225, 12.34], [5.545, 8.189, 11.13], [8.159, 7.646, 10.466], [2.749, 8.06, 12.369], [9.32, 8.074, 6.479], [2.61, 7.685, 8.565], [4.846, 8.746, 6.236], [6.202, 2.205, 7.495], [6.778, 5.261, 6.697], [7.117, 8.155, 11.674], [9.443, 6.507, 6.851], [0.008, 1.174, 9.957], [6.799, 1.639, 12.484], [1.699, 2.822, 7.687], [9.465, 6.393, 8.482], [7.808, 2.2, 5.445], [2.22, 9.136, 11.337], [5.765, 5.845, 10.328], [3.26, 8.761, 6.012], [10.396, 6.325, 11.091], [5.09, 1.649, 5.18], [9.194, 1.832, 6.221], [2.879, 1.691, 9.774], [2.768, 7.023, 13.578], [9.324, 9.931, 8.374], [8.252, 5.002, 10.482], [3.969, 6.852, 8.878], [2.619, 8.9, 7.49], [6.53, 4.688, 8.196], [0.756, 9.772, 11.667], [5.632, 2.725, 12.662], [3.077, 2.262, 8.323], [6.088, 8.315, 7.142], [6.265, 6.781, 6.652], [9.082, 6.368, 10.091], [1.57, 1.723, 12.024], [3.602, 1.123, 5.665], [4.273, 2.322, 11.901], [8.343, 5.433, 6.352], [1.749, 6.509, 7.853], [7.531, 9.67, 12.057], [10.37, 4.313, 12.672], [5.746, 3.326, 8.573], [9.184, 0.9, 9.074], [5.267, 7.296, 9.801], [5.972, 8.356, 8.775], [3.092, 10.142, 5.162], [4.138, 3.494, 8.423], [3.33, 0.598, 19.239], [0.263, 7.863, 22.814], [0.312, 9.614, 24.769], [9.046, 8.17, 19.762], [1.677, 9.612, 23.294], [5.973, 5.304, 16.286], [4.701, 0.196, 17.225], [6.926, 2.606, 23.313], [0.283, 7.704, 20.605], [5.515, 0.861, 22.824], [7.654, 9.477, 19.41], [6.653, 9.584, 21.124], [9.518, 4.357, 24.405], [1.299, 7.396, 18.948], [8.37, 9.61, 24.834], [0.188, 4.282, 20.81], [8.458, 6.443, 15.19], [8.038, 4.356, 23.026], [0.686, 1.756, 18.73], [6.926, 6.107, 23.312], [3.113, 9.611, 24.829], [8.372, 6.11, 24.834], [1.677, 2.612, 23.292], [4.0, 9.588, 21.335], [5.069, 8.03, 20.738], [6.544, 7.755, 19.21], [4.166, 4.346, 18.887], [6.929, 9.608, 23.308], [0.905, 9.636, 20.966], [4.283, 8.788, 18.854], [5.556, 2.606, 24.785], [5.511, 4.355, 22.826], [1.676, 6.113, 23.294], [2.792, 7.863, 23.01], [8.855, 0.61, 19.728], [8.041, 7.858, 23.021], [9.516, 7.859, 24.404], [5.253, 4.359, 20.71], [6.63, 6.014, 21.175], [5.512, 7.852, 22.826], [8.371, 2.606, 24.838], [9.518, 0.859, 24.403], [5.557, 6.104, 24.785], [1.556, 7.716, 16.748], [0.261, 4.361, 22.813], [4.7, 0.907, 20.894], [6.662, 2.676, 21.162], [6.513, 2.085, 17.164], [0.313, 2.612, 24.77], [2.643, 5.755, 19.099], [4.097, 2.743, 21.052], [4.259, 4.36, 24.406], [5.556, 9.608, 24.775], [5.383, 3.924, 17.349], [1.462, 5.959, 21.102], [2.795, 0.86, 23.008], [1.091, 4.239, 18.861], [4.26, 7.859, 24.406], [6.792, 4.288, 19.112], [9.355, 2.75, 20.927], [0.235, 1.025, 20.63], [2.79, 4.364, 23.01], [0.312, 6.11, 24.771], [7.909, 2.468, 19.626], [0.266, 0.866, 22.812], [4.261, 0.859, 24.405], [2.876, 6.311, 17.284], [1.377, 2.592, 21.21], [8.043, 0.858, 23.018], [7.808, 6.211, 19.443], [3.114, 2.611, 24.821], [3.114, 6.113, 24.826], [3.571, 1.155, 14.545], [1.503, 5.964, 13.131], [2.154, 7.71, 14.908], [0.78, 4.331, 14.676], [2.714, 3.566, 14.36], [1.78, 4.652, 10.916], [0.319, 3.068, 18.029], [9.324, 3.366, 18.341], [6.214, 5.838, 14.18], [8.704, 6.24, 17.67], [6.099, 0.705, 17.66], [2.431, 9.56, 17.353], [7.156, 10.14, 17.465], [4.177, 6.345, 13.81], [3.765, 2.575, 14.86], [0.247, 5.921, 16.181], [4.079, 6.259, 20.507], [3.989, 2.93, 16.361], [9.975, 8.115, 16.596], [9.433, 5.827, 20.562], [5.203, 3.082, 14.214], [0.788, 5.219, 11.832], [0.627, 3.11, 16.575], [6.113, 0.929, 19.243], [3.572, 9.978, 18.244], [9.371, 6.701, 16.341]]}, "structure_after_r2SCAN": {"cell_angstrom": [10.5, 10.5, 30.0], "elements": "O Si Si O O Si Si O O Si O O O O O O Si Si O O O O O Si O O O O O Si O O Si Si Si O O O O O Si O Si O O Si O Si O O O O O O Si Si Si O Si O Si O O O O O Si Si Si O O O O O O O Hf O O Hf Hf O Hf O Hf O O Hf O O O Hf O O Hf O Hf O O Hf O O O O Hf O O O Hf Hf O O O Hf O Hf O Hf O O O Hf O Hf O Hf O O O Hf O O Hf O O Hf O Hf O O O Hf O O O O O Dy O O P O Dy O P O O O P O O O O O O P O O P P", "tags": "01110110100100100000110011110000010110001101001101000110001101001101100012212112121121211212222111121122221221122221211121122112121112212211212211111111111111111111111111", "positions_angstrom": [[3.617, 1.126, 7.296], [0.293, 0.775, 11.512], [7.912, 0.631, 11.741], [7.943, 0.9, 10.133], [2.63, 7.328, 5.469], [6.692, 4.604, 10.764], [3.031, 1.336, 11.318], [6.095, 4.151, 5.706], [7.086, 7.13, 12.984], [1.507, 3.139, 6.092], [9.418, 0.23, 5.923], [2.037, 8.33, 9.908], [2.141, 4.634, 5.853], [0.182, 6.115, 5.915], [6.245, 3.174, 10.098], [10.441, 2.784, 5.76], [6.279, 2.517, 5.896], [1.749, 6.162, 6.245], [7.219, 9.412, 6.775], [8.988, 1.961, 7.846], [3.279, 10.235, 11.393], [9.402, 0.994, 12.333], [2.459, 2.173, 5.195], [8.832, 9.543, 6.876], [6.294, 4.152, 12.333], [5.539, 8.155, 11.138], [8.154, 7.553, 10.562], [2.619, 7.918, 12.375], [9.32, 8.074, 6.479], [2.61, 7.685, 8.565], [4.846, 8.746, 6.236], [6.202, 2.205, 7.495], [6.778, 5.261, 6.697], [7.088, 8.097, 11.733], [9.443, 6.507, 6.851], [0.002, 1.158, 9.959], [6.828, 1.583, 12.488], [1.699, 2.822, 7.687], [9.465, 6.393, 8.482], [7.808, 2.2, 5.445], [2.173, 9.047, 11.348], [5.753, 5.822, 10.341], [3.26, 8.761, 6.012], [10.413, 6.189, 11.037], [5.09, 1.649, 5.18], [9.194, 1.832, 6.221], [2.87, 1.624, 9.752], [2.675, 6.776, 13.491], [9.324, 9.931, 8.374], [8.231, 4.945, 10.473], [3.969, 6.852, 8.878], [2.619, 8.9, 7.49], [6.53, 4.688, 8.196], [0.719, 9.71, 11.662], [5.623, 2.625, 12.606], [3.077, 2.262, 8.323], [6.088, 8.315, 7.142], [6.265, 6.781, 6.652], [9.073, 6.305, 10.082], [1.576, 1.642, 12.023], [3.602, 1.123, 5.665], [4.285, 2.223, 11.828], [8.343, 5.433, 6.352], [1.749, 6.509, 7.853], [7.541, 9.614, 12.079], [10.357, 4.049, 12.43], [5.746, 3.326, 8.573], [9.181, 0.894, 9.066], [5.273, 7.283, 9.793], [5.972, 8.356, 8.775], [3.092, 10.142, 5.162], [4.138, 3.494, 8.423], [3.204, 0.055, 19.078], [0.062, 7.208, 22.639], [0.11, 8.959, 24.594], [8.852, 7.538, 19.61], [1.476, 8.957, 23.119], [5.867, 4.913, 16.247], [4.536, -0.332, 17.028], [6.725, 1.95, 23.138], [0.089, 7.051, 20.444], [5.314, 0.205, 22.649], [7.464, 8.841, 19.197], [6.467, 8.973, 20.925], [9.317, 3.701, 24.23], [1.153, 6.801, 18.826], [8.169, 8.955, 24.66], [0.017, 3.625, 20.614], [8.401, 5.804, 15.054], [7.836, 3.7, 22.851], [0.513, 1.137, 18.522], [6.725, 5.451, 23.137], [2.912, 8.955, 24.654], [8.171, 5.455, 24.659], [1.476, 1.956, 23.117], [3.829, 8.97, 21.16], [4.886, 7.42, 20.549], [6.378, 7.109, 19.034], [4.069, 3.784, 18.697], [6.728, 8.952, 23.133], [0.712, 8.986, 20.818], [4.198, 8.27, 18.665], [5.355, 1.951, 24.61], [5.31, 3.7, 22.651], [1.475, 5.457, 23.119], [2.591, 7.208, 22.835], [8.704, -0.047, 19.534], [7.84, 7.202, 22.846], [9.315, 7.203, 24.229], [5.09, 3.716, 20.524], [6.463, 5.361, 21.006], [5.311, 7.196, 22.651], [8.17, 1.95, 24.663], [9.317, 0.204, 24.228], [5.356, 5.449, 24.61], [1.405, 7.198, 16.657], [0.06, 3.706, 22.638], [4.583, 0.278, 20.701], [6.487, 2.0, 20.983], [6.403, 1.492, 16.962], [0.112, 1.956, 24.595], [2.499, 5.138, 18.915], [3.95, 2.108, 20.867], [4.058, 3.704, 24.232], [5.355, 8.953, 24.6], [5.338, 3.416, 17.171], [1.274, 5.296, 20.94], [2.594, 0.205, 22.833], [0.987, 3.604, 18.68], [4.059, 7.204, 24.232], [6.673, 3.641, 18.956], [9.184, 2.076, 20.797], [0.076, 0.375, 20.428], [2.59, 3.709, 22.836], [0.111, 5.455, 24.596], [7.768, 1.816, 19.467], [0.064, 0.21, 22.638], [4.06, 0.203, 24.23], [2.746, 5.789, 17.148], [1.202, 1.943, 21.031], [7.842, 0.203, 22.843], [7.654, 5.579, 19.274], [2.913, 1.956, 24.646], [2.913, 5.458, 24.651], [3.551, 0.877, 14.274], [1.462, 5.675, 13.044], [2.034, 7.358, 14.861], [0.656, 3.877, 14.449], [2.646, 3.283, 14.28], [1.813, 4.53, 10.766], [0.172, 2.47, 17.839], [9.2, 2.797, 18.256], [6.132, 5.658, 14.153], [8.614, 5.588, 17.531], [5.966, 0.12, 17.438], [2.27, 9.03, 17.243], [6.974, 9.51, 17.238], [4.102, 6.129, 13.712], [3.702, 2.267, 14.714], [0.182, 5.379, 16.06], [3.898, 5.657, 20.358], [3.872, 2.471, 16.246], [9.802, 7.534, 16.499], [9.266, 5.185, 20.4], [5.143, 2.881, 14.169], [0.79, 5.025, 11.685], [0.411, 2.561, 16.374], [5.993, 0.303, 19.03], [3.45, 9.448, 18.071], [9.28, 6.1, 16.223]]}, "notes_on_the_results": {"known_limit": "Where our DFT code holds a lanthanide's 4f shell in the core, it uses pslibrary's PAW files with an added f projector. That projector was set by agreement with VASP, so a repeat in VASP isn't wholly independent. "}, "run_times": ["melt and quench of 2 cells with the learned potential PET-MAD, 64 runs (170 atoms): 3,767 to 6,128 s each on 4 vCPUs (AMD EPYC).", "r²SCAN relaxation in our DFT code, 128 runs (170 atoms): 126 to 942 s each on 16 vCPUs (AMD EPYC, Intel Xeon).", "HSE06 single point in our DFT code, 4 runs (170 atoms): 458 to 932 s each on 16 vCPUs (AMD EPYC, Intel Xeon)."]}